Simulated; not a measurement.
{"formula": "Zr2CoNiIr2Al2", "space_group": "P-4m2", "property": "magnetic ground state among collinear orders", "method": {"name": "r²SCAN", "program": "dft", "known_error": "On metals of V to Ni other than oxides and halides in our tests, it told rightly whether a magnet has a net moment or is an antiferromagnet in 82 of 96, made strong magnets' net moments 14% too large on average, and gave moments to 13 of 22 that have no magnetic order. Its competing phases and elements may have used any of our builds. Put on one zero, their energies agreed within 0.13 meV per atom in nine of ten, but about one magnetic run in fifty ended in another state."}, "notes": ["The moments are spins alone, and a site's is that within a sphere whose radius is about 0.4 of its atom's shortest bond.", "A label such as Ir2 counts that element's sites, in the structure's order.", "r²SCAN puts the magnetic metals Cr, Fe and Co too low in energy beside many of their compounds, so one that has been made can seem unstable, most of all where that element is among its competing phases.", "Plain r²SCAN's moments in the antiferromagnetic metals that we tested were about right where the measured ones are large, but 1 to 2 μB too high where those are about 2 μB or less. Plain r²SCAN also gives moments, small or large, to many metals that have no magnetic order."], "caution": "Some of these results are doubtful; see the notes after them.", "structure": {"cell": {"a": 4.409, "c": 6.225}, "sites": [["Zr", "2g", 0, 0.5, 0.2511], ["Co", "1a", 0, 0, 0], ["Ni", "1c", 0.5, 0.5, 0.5], ["Ir", "1b", 0.5, 0.5, 0], ["Ir", "1d", 0, 0, 0.5], ["Al", "2g", 0, 0.5, 0.7526]], "relaxed_in": "r²SCAN", "starting_structure": "a calculated one from the Open Quantum Materials Database"}, "values": {"magnetic_order": "antiferromagnetic", "kind_of_order_is_decided_in_this_method": true, "net_moment_μB_per_formula_unit": 0.0, "site_moments_μB": {"Co": [1.55, -1.55], "Ir2": [0.08, -0.08]}, "list_of_orders": [{"order": "the ground state's order (spins opposed in all of the Co–Co pairs at 4.40 Å and none at 6.23 Å)", "energy_meV_per_magnetic_atom": -6.8}, {"order": "parallel spins", "energy_meV_per_magnetic_atom": 0}, {"order": "spins opposed in all of the Co–Co pairs at 4.40 Å and 1/6 at 6.23 Å", "energy_meV_per_magnetic_atom": 21}, {"order": "spins opposed in all of the Co–Co pairs at 4.40 Å and 1/3 at 6.23 Å", "energy_meV_per_magnetic_atom": 64}]}, "ground_state": {"method": "r²SCAN", "program": "dft", "energy_above_hull_meV_per_atom": 16}, "notes_on_the_results": {"notes": ["By their coarse meshes of k-points, the list's energies can be several meV off.", "Spins are opposed in all of the Co–Co pairs at 4.41 Å and in none at 6.23 Å. The spins form alternating (110) layers, 3.1 Å apart.", "This is the lowest state found from eight collinear starts. The list's distances and energies, per Co, are from rougher runs with fewer k-points, on the structure relaxed from parallel spins. With the two compared states relaxed and with the full k-points, this state lies 12.3 meV per Co below parallel spins. The list leaves out further states, from +68 up.", "Its bands and formation energy have no values with spin–orbit coupling, since the further runs for that didn't find the crystal's magnetic state again.", "The sizes of their spin moments in μB with the coupling, and in brackets without it, are: Co 1.55 (1.55), Ni 0.00 (0.35), net 0.00 (0.57) per formula unit."]}}